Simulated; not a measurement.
{"material": "amorphous Si₆₅Al₃₅ oxide", "family": "silicate, aluminate and oxynitride glasses", "design": {"Al": 35, "Mg": 0, "Sr": 0, "La": 0, "Y": 0, "Sc": 0, "Ta": 0, "Ti": 0, "nitrogen": 0}, "nominal_atomic_percent": {"Si": 23.01, "Al": 12.39, "O": 64.6}, "method": "A learned potential (a NEP fitted to r²SCAN) cooled 16 melts of about 401 atoms from 3850 K at 7 K/ps in LAMMPS. Anions were kept from pairing in the melts, and any percentage of N in the name is of the anions. The densities and neighbours are the potential's, at 300 K, over the 16 that stayed amorphous. The mean coordination counts the anions around a cation, which lie within 2.4 Å of Al and 2.1 Å of Si. The neighbours are counted in the same way. The rest are means over small cells, which the potential quenched faster. r²SCAN in the DFT code relaxed the atoms without spin, in a cell whose volume the potential had set, and HSE06 was run on the result. A gap lies between a cell's highest filled and lowest empty levels at Γ, so tail and defect states count. The formation energy is from the elements' crystals and O₂ and N₂ molecules, with no correction. The quench is many orders of magnitude faster than any real melt's, and the glass has no hydrogen or pores, so a deposited film may be denser or lighter. This composition may crystallise or unmix when it is really melted.", "check_against_measurements": {"summary": "This method's density was compared with 56 measurements on bulk silicate, aluminate and oxynitride glasses, of which 23 were new after the potential's last refit. It was 4% low on average and 11% low at worst, in the only glass with Ta, and a change between two glasses was off by 3.7% (root mean square). Only one glass had Ti, and every one with nitrogen also had Mg, Sr, Sc, Y or La. The number density is the same quantity over the known mean mass, so it has the same errors. No deposited film was compared, and nor was any gap, formation energy or coordination number.", "properties": {"density": {"bar": "met", "least_change_taken_as_resolved": "8%"}, "number density": {"bar": "met", "least_change_taken_as_resolved": "8%"}}}, "density_g_per_cm3": {"mean": 2.35, "standard_error": 0.012}, "atoms_per_nm3": {"mean": 70.275, "standard_error": 0.346}, "mean_coordination": {"mean": 4.069, "standard_error": 0.007}, "formation_energy_ev_per_atom": {"mean": -2.96, "standard_error": 0.005}, "r2scan_gap_ev": {"mean": 4.853, "standard_error": 0.113}, "hse06_gap_ev": {"mean": 5.961, "standard_error": 0.112}, "each_glass_density_g_per_cm3": [2.334, 2.358, 2.34, 2.388, 2.384, 2.374, 2.364, 2.344, 2.272, 2.25, 2.343, 2.335, 2.378, 2.31, 2.393, 2.438], "neighbours": {"Al": {"O": {"number": 4.188, "distance_angstrom": 1.801}}, "Si": {"O": {"number": 4.005, "distance_angstrom": 1.628}}}, "small_cells": {"asked": 6, "relaxed": 6, "with_hse06": 6, "whose_relaxation_ended_early": 0, "with_crystalline_order": 0}, "run_times": ["a learned potential's quench at 7 K/ps in LAMMPS, 4 melts to a run, 4 runs (401 to 404 atoms): 3,401 to 4,683 s each on 4 vCPUs (AMD EPYC).", "a learned potential's quench of 6 small cells in LAMMPS (79 atoms): 180 s on 4 vCPUs (AMD EPYC).", "r²SCAN relaxation, 6 runs (79 to 82 atoms): 28 to 71 s each on 16 vCPUs (Intel Xeon).", "r²SCAN single point, 6 runs (79 to 82 atoms): 8 to 15 s each on 16 vCPUs (Intel Xeon).", "HSE06 single point, 6 runs (79 to 82 atoms): 21 to 55 s each on 16 vCPUs (Intel Xeon)."]}